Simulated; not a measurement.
{"material": "amorphous SiO₂/largely crystalline HfO₂ with an oxide layer of 75% B and 25% Zr", "family": "dipole layers between amorphous silica and largely crystalline hafnia", "design": {"dopant": "B", "codopant": "Zr", "share": 25}, "added_cations_1e14_per_cm2": {"B": 5.44, "Zr": 1.81}, "method": "Learned potentials made this structure. NEP89 quenched the two films, and PET-MAD relaxed them, and then, with every mass set to 25 u, melted the middle of the stack at 5000 K, held it at 3200 K for 4.5 ps, cooled it to 1400 K in 9 ps and then to 100 K, and relaxed it. r²SCAN at 500 eV (PAW, Γ point, dipole correction) then relaxed it for up to 12 steps, towards 0.12 eV/Å. Atoms tagged 0 stayed where the potentials put them, and those tagged 2 moved as one body. The undoped stacks' and crystalline oxides' values were calculated beforehand in the DFT code, with the same PAW files. A threshold shift is the vacuum step of a blank, which is the same stack with a layer of HfO₂, less this stack's.", "check_against_measurements": "This method missed its check: for six elements, differences between mean shifts were 0.32 V off, where 0.25 was allowed and predicting no change gives 0.44. That supports a large change's direction, and not its size. The other quantities are unchecked. No measured shift was compared for B. No measured shift was compared for Zr.", "limits": "There is no silicon channel, gate metal or fixed charge, and the layer was put at the interface by hand. The potentials have no explicit long-range electrostatics. PET-MAD's energies favour large dipoles more than r²SCAN's do, so it probably exaggerates differences between layers. The slab's free faces can set its gap. The melt's height is fixed by an assumed volume for each oxide, which the added thickness mostly repeats.", "note": "This is one small glass. Its step scatters from glass to glass by 0.6 to 1.2 V, depending on the layer, so only the mean of many is a prediction. A state's shares are as the DFT code divides it among the atoms, and another division would give other shares.", "zero_of_the_shifts": "The blank only adds HfO₂ to HfO₂, which should shift nothing, yet its vacuum step lies 0.26 ± 0.05 V from that of the stack with no layer, for an unknown cause. So the zero of these shifts is unsure by about that much, and those from the blank were mostly more negative than the measured ones. This layer's mean shift is negative from the blank and positive from the stack with no layer, so the calculation doesn't show which way it moves a threshold.", "threshold_shift_of_all_cells_V": {"mean": -0.006, "standard_error": 0.083, "cells": 126, "mean_from_the_stack_with_no_layer": 0.252}, "r2SCAN": {"vacuum_step_hafnia_less_silica_eV": -1.49, "slab_gap_eV": 4.053, "highest_filled_state_shares": {"O": 0.95, "Si": 0.0, "Hf": 0.04, "B": 0.0, "Zr": 0.01}, "lowest_empty_state_shares": {"O": 0.4, "Si": 0.0, "Hf": 0.6, "B": 0.0, "Zr": 0.0}, "threshold_shift_V": -0.155, "largest_force_left_eV_per_angstrom": 0.768, "dopants": {"B": {"effective_coordination_number": 2.95, "oxygen_bond_angstrom": 1.372, "share_of_its_oxygens_on_Si": 0.14, "share_of_its_oxygens_on_Hf": 0.5}, "Zr": {"effective_coordination_number": 6.2, "oxygen_bond_angstrom": 2.121, "share_of_its_oxygens_on_Si": 0.27, "share_of_its_oxygens_on_Hf": 0.64}}, "Si_O_Si_bridges": 45, "oxygens_on_one_Si": 6, "O_O_bonds": 0}, "structure_from_the_learned_potentials": {"cell_angstrom": [10.5, 10.5, 28.0], "elements": "O Si Si O O Si Si O O Si O O Si O O O O O Si O O O O O O O O O Si O O Si O O O Si Si O O O Si O O O Si O O Si O O Si Si Si O Si O O O O Si O O Si Si Si O Si Si O O O O O O Hf O Hf Hf O O O O Hf Hf O Hf O O O O O O Hf Hf O O Hf Hf O O Hf O O Hf Hf O O O O Hf Hf O O Hf O O Hf O O O O O Hf O O Hf O Hf O Hf O O O O Hf O O O Hf O O O O Hf O O B O Zr O B O O O O O Zr O O O B B O B B", "tags": "011101000001011010001111010101010000000011110111101000111001010111011001112211222121221112221211221122122221111211211122121212111222221211221121111111111111111111111", "positions_angstrom": [[0.079, 10.281, 7.377], [8.255, 3.581, 11.206], [6.903, 5.874, 10.219], [0.852, 3.391, 9.463], [1.404, 2.57, 7.173], [6.562, 3.306, 8.833], [5.028, 10.358, 6.742], [2.867, 2.865, 5.063], [10.083, 4.404, 7.397], [9.795, 4.608, 5.786], [2.537, 8.238, 8.146], [7.809, 2.871, 9.787], [1.362, 2.436, 5.552], [8.905, 8.62, 11.511], [4.355, 0.326, 10.67], [9.0, 10.304, 5.218], [7.387, 7.288, 9.643], [5.268, 10.115, 8.321], [1.043, 3.939, 7.973], [8.203, 4.44, 5.434], [8.695, 9.231, 8.954], [5.757, 6.198, 11.319], [1.458, 1.87, 11.479], [0.584, 8.477, 10.129], [4.459, 1.349, 6.438], [5.3, 3.787, 14.929], [0.972, 0.906, 5.162], [4.594, 8.22, 10.004], [0.024, 10.211, 5.74], [2.104, 4.432, 11.565], [4.045, 9.175, 6.208], [4.944, 1.794, 11.092], [6.815, 3.069, 7.217], [0.403, 8.743, 5.218], [2.076, 5.134, 7.578], [9.358, 0.05, 8.43], [3.682, 5.298, 7.8], [0.218, 3.483, 5.025], [10.279, 6.094, 5.336], [7.656, 1.917, 5.099], [4.646, 7.387, 11.415], [4.885, 1.036, 14.479], [8.202, 5.168, 10.861], [3.891, 2.642, 11.957], [0.621, 7.326, 5.959], [3.734, 5.271, 9.443], [7.388, 3.429, 12.553], [5.182, 9.701, 9.856], [6.674, 9.66, 10.606], [2.228, 7.192, 5.748], [10.498, 8.225, 11.656], [4.264, 2.882, 5.909], [7.805, 0.562, 5.963], [8.265, 0.832, 7.508], [0.251, 2.226, 10.44], [5.366, 2.514, 9.672], [6.369, 4.918, 9.012], [6.435, 10.212, 5.959], [4.238, 3.925, 7.167], [2.586, 5.603, 10.586], [4.31, 6.599, 7.047], [1.37, 6.226, 9.711], [3.308, 7.849, 6.757], [2.334, 3.0, 12.307], [1.168, 7.616, 8.863], [10.037, 0.996, 9.618], [7.058, 3.302, 5.646], [7.931, 8.672, 10.232], [3.198, 6.717, 11.592], [5.545, 3.432, 5.03], [0.199, 7.421, 7.543], [9.71, 2.961, 11.451], [9.836, 9.008, 17.334], [7.224, 5.686, 17.22], [4.197, 3.804, 21.449], [0.315, 3.807, 22.924], [5.851, 8.809, 18.758], [0.716, 5.298, 18.811], [5.612, 5.559, 20.966], [3.082, 5.554, 21.161], [2.757, 0.303, 22.972], [0.356, 5.391, 14.311], [6.86, 2.053, 22.55], [1.166, 4.086, 15.474], [8.334, 5.554, 21.162], [6.861, 9.052, 22.55], [2.021, 3.12, 13.896], [1.339, 0.29, 18.76], [4.387, 5.025, 18.247], [8.006, 7.302, 22.973], [5.566, 3.807, 22.922], [5.61, 2.057, 20.964], [3.428, 6.623, 17.549], [1.612, 9.052, 22.551], [7.166, 7.343, 19.179], [9.187, 0.729, 19.352], [1.611, 5.553, 22.552], [4.198, 7.304, 21.451], [2.192, 8.622, 17.025], [7.519, 0.767, 14.599], [1.611, 2.053, 22.55], [0.315, 0.307, 22.923], [4.929, 7.966, 17.138], [9.448, 3.804, 21.45], [9.447, 7.306, 21.45], [0.315, 7.308, 22.926], [0.36, 2.058, 20.966], [10.208, 9.871, 14.581], [9.897, 7.312, 19.342], [6.587, 2.457, 14.088], [6.106, 5.512, 18.938], [3.084, 9.053, 21.162], [9.806, 5.577, 17.361], [8.565, 9.632, 15.573], [8.007, 0.303, 22.972], [0.037, 3.0, 16.787], [8.649, 7.293, 17.703], [6.982, 3.706, 18.95], [2.756, 7.301, 22.974], [3.083, 2.056, 21.16], [7.153, 9.015, 17.109], [8.333, 9.054, 21.162], [0.826, 8.864, 18.654], [2.757, 3.803, 22.975], [1.667, 3.572, 19.064], [9.447, 0.305, 21.448], [8.431, 7.532, 15.698], [7.355, 1.649, 19.104], [5.916, 0.303, 18.98], [4.196, 0.305, 21.449], [5.565, 0.308, 22.922], [0.362, 5.558, 20.967], [8.333, 2.055, 21.16], [5.564, 7.307, 22.925], [8.474, 3.935, 17.266], [0.362, 9.057, 20.966], [2.002, 5.264, 16.814], [1.876, 6.976, 18.865], [6.862, 5.553, 22.551], [5.612, 9.057, 20.967], [4.468, 7.354, 19.392], [7.931, 2.0, 17.271], [8.007, 3.803, 22.974], [0.42, 2.056, 18.768], [3.303, 0.051, 16.101], [7.304, 8.8, 14.106], [2.447, 9.454, 15.978], [4.993, 8.444, 12.554], [5.996, 10.013, 13.284], [6.602, 5.745, 14.474], [10.05, 5.98, 13.396], [0.039, 6.754, 12.359], [8.089, 3.982, 15.112], [6.072, 1.371, 12.225], [4.642, 6.086, 15.574], [0.845, 9.188, 12.63], [6.248, 7.642, 15.573], [1.977, 9.207, 14.707], [5.01, 9.326, 15.001], [9.561, 3.72, 19.245], [4.375, 0.038, 15.259], [7.88, 5.137, 14.366], [8.698, 5.786, 13.51], [5.418, 5.111, 15.027], [0.835, 9.425, 13.987]]}, "structure_after_r2SCAN": {"cell_angstrom": [10.5, 10.5, 28.0], "elements": "O Si Si O O Si Si O O Si O O Si O O O O O Si O O O O O O O O O Si O O Si O O O Si Si O O O Si O O O Si O O Si O O Si Si Si O Si O O O O Si O O Si Si Si O Si Si O O O O O O Hf O Hf Hf O O O O Hf Hf O Hf O O O O O O Hf Hf O O Hf Hf O O Hf O O Hf Hf O O O O Hf Hf O O Hf O O Hf O O O O O Hf O O Hf O Hf O Hf O O O O Hf O O O Hf O O O O Hf O O B O Zr O B O O O O O Zr O O O B B O B B", "tags": "011101000001011010001111010101010000000011110111101000111001010111011001112211222121221112221211221122122221111211211122121212111222221211221121111111111111111111111", "positions_angstrom": [[0.079, 10.281, 7.377], [8.249, 3.651, 11.128], [6.932, 5.889, 10.119], [0.788, 3.4, 9.448], [1.404, 2.57, 7.173], [6.534, 3.351, 8.783], [5.028, 10.358, 6.742], [2.867, 2.865, 5.063], [10.083, 4.404, 7.397], [9.795, 4.608, 5.786], [2.537, 8.238, 8.146], [7.728, 2.874, 9.776], [1.362, 2.436, 5.552], [9.007, 8.79, 11.405], [4.487, 0.346, 10.764], [9.0, 10.304, 5.218], [7.34, 7.36, 9.656], [5.268, 10.115, 8.321], [1.043, 3.939, 7.973], [8.203, 4.44, 5.434], [8.658, 9.224, 8.87], [5.761, 6.09, 11.22], [1.449, 1.858, 11.389], [0.629, 8.635, 9.966], [4.459, 1.349, 6.438], [5.278, 3.922, 14.722], [0.972, 0.906, 5.162], [4.618, 8.253, 10.076], [0.024, 10.211, 5.74], [2.045, 4.451, 11.485], [4.045, 9.175, 6.208], [4.987, 1.927, 10.969], [6.815, 3.069, 7.217], [0.403, 8.743, 5.218], [2.076, 5.134, 7.578], [9.358, 0.05, 8.43], [3.682, 5.298, 7.8], [0.218, 3.483, 5.025], [10.279, 6.094, 5.336], [7.656, 1.917, 5.099], [4.709, 7.319, 11.427], [5.042, 1.405, 14.269], [8.312, 5.198, 10.608], [3.877, 2.717, 11.78], [0.621, 7.326, 5.959], [3.726, 5.295, 9.435], [7.392, 3.763, 12.495], [5.217, 9.714, 9.852], [6.714, 9.725, 10.604], [2.228, 7.192, 5.748], [10.602, 8.44, 11.5], [4.264, 2.882, 5.909], [7.805, 0.562, 5.963], [8.265, 0.832, 7.508], [0.211, 2.222, 10.411], [5.28, 2.552, 9.492], [6.367, 4.969, 8.901], [6.435, 10.212, 5.959], [4.238, 3.925, 7.167], [2.575, 5.646, 10.569], [4.31, 6.599, 7.047], [1.364, 6.285, 9.706], [3.308, 7.849, 6.757], [2.336, 3.006, 12.159], [1.175, 7.641, 8.824], [9.991, 0.983, 9.625], [7.058, 3.302, 5.646], [7.963, 8.72, 10.204], [3.228, 6.718, 11.588], [5.545, 3.432, 5.03], [0.199, 7.421, 7.543], [9.659, 2.941, 11.419], [9.957, 8.95, 16.579], [7.233, 5.787, 16.706], [4.064, 4.002, 20.752], [0.182, 4.005, 22.227], [5.832, 9.04, 18.086], [0.673, 5.481, 18.16], [5.479, 5.757, 20.27], [2.95, 5.752, 20.464], [2.624, 0.501, 22.275], [0.286, 5.265, 13.761], [6.728, 2.251, 21.853], [1.079, 4.147, 15.082], [8.201, 5.753, 20.465], [6.728, 9.251, 21.853], [2.063, 3.052, 13.742], [1.197, 0.426, 18.098], [4.299, 5.212, 17.602], [7.873, 7.501, 22.277], [5.433, 4.005, 22.225], [5.477, 2.255, 20.267], [3.409, 6.832, 16.88], [1.479, 9.25, 21.854], [7.095, 7.52, 18.609], [8.948, 1.037, 18.542], [1.478, 5.751, 21.855], [4.065, 7.502, 20.754], [2.378, 8.848, 16.53], [7.596, 0.844, 14.149], [1.478, 2.251, 21.853], [0.183, 0.505, 22.226], [5.19, 7.926, 16.461], [9.316, 4.002, 20.753], [9.315, 7.504, 20.753], [0.182, 7.507, 22.229], [0.228, 2.256, 20.269], [10.22, 10.222, 14.167], [9.826, 7.494, 18.704], [6.755, 2.674, 14.136], [6.009, 5.722, 18.296], [2.951, 9.251, 20.465], [9.785, 5.765, 16.7], [8.537, 9.745, 15.062], [7.874, 0.501, 22.275], [-0.167, 3.038, 16.237], [8.53, 7.465, 17.13], [6.89, 3.907, 18.473], [2.623, 7.499, 22.277], [2.95, 2.254, 20.464], [7.367, 9.524, 16.814], [8.2, 9.253, 20.465], [0.799, 8.961, 18.017], [2.624, 4.001, 22.278], [1.582, 3.726, 18.358], [9.314, 0.503, 20.752], [8.051, 7.667, 15.165], [7.063, 1.855, 18.345], [5.599, 0.533, 18.372], [4.064, 0.503, 20.752], [5.432, 0.506, 22.226], [0.229, 5.757, 20.27], [8.2, 2.253, 20.463], [5.432, 7.505, 22.228], [8.405, 4.157, 16.78], [0.229, 9.255, 20.269], [1.932, 5.462, 16.256], [1.838, 7.14, 18.24], [6.729, 5.751, 21.854], [5.479, 9.255, 20.27], [4.384, 7.578, 18.678], [7.329, 2.393, 16.407], [7.874, 4.001, 22.277], [0.32, 2.192, 18.128], [3.568, 0.372, 15.948], [7.402, 9.039, 13.457], [2.626, 9.883, 15.659], [5.184, 8.26, 12.621], [6.089, 10.351, 12.922], [6.514, 5.796, 13.897], [10.048, 6.104, 13.01], [0.181, 6.968, 12.16], [8.174, 4.24, 14.69], [6.228, 1.7, 11.984], [4.472, 6.225, 14.83], [1.022, 9.421, 12.373], [6.073, 7.747, 14.635], [2.088, 9.952, 14.398], [5.08, 9.66, 14.601], [9.492, 3.953, 18.605], [4.546, 0.384, 15.0], [7.832, 5.245, 13.773], [8.682, 6.082, 13.092], [5.325, 5.22, 14.519], [0.92, 9.87, 13.678]]}, "run_times": ["melt and quench of 2 cells with the learned potential PET-MAD, 64 runs (165 atoms): 2,003 to 8,393 s each on 4 vCPUs (AMD EPYC, Intel Xeon).", "r²SCAN relaxation, 128 runs (165 atoms): 113 to 844 s each on 16 vCPUs (AMD EPYC, Intel Xeon).", "HSE06 single point, 4 runs (165 atoms): 447 to 680 s each on 16 vCPUs (AMD EPYC, Intel Xeon)."]}